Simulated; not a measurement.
{"formula": "VTe3", "space_group": "P2_1/m", "property": "band gap", "method": {"name": "HSE06, without phonons or spin–orbit coupling", "program": "dft", "known_error": "In our tests HSE06 left no gap in two magnets that are measured to have one of about 1 eV or more."}, "notes": ["The calculation keeps the crystal's symmetry, so it could miss a gap that needs orbitals or charges to order, or atoms to pair.", "The remaining notes are on the crystal's structure and ground state.", "r²SCAN+rVV10 can give a metal moments that are too large, or that the real one lacks, and can choose the wrong order."], "caution": "The crystal's structure or ground state is in some doubt; see the notes after the results.", "structure": {"cell": {"a": 10.883, "b": 3.689, "c": 17.422, "beta": 107.84}, "sites": [["V", "2e", 0.0256, 0.25, 0.383], ["V", "2e", 0.3255, 0.25, 0.0186], ["V", "2e", 0.3671, 0.25, 0.6836], ["Te", "2e", 0.1234, 0.25, 0.5628], ["Te", "2e", 0.4353, 0.25, 0.2435], ["Te", "2e", 0.4795, 0.25, 0.9179], ["Te", "2e", 0.5446, 0.25, 0.4075], ["Te", "2e", 0.772, 0.25, 0.5836], ["Te", "2e", 0.7803, 0.25, 0.2627], ["Te", "2e", 0.8342, 0.25, 0.0835], ["Te", "2e", 0.8179, 0.25, 0.9224], ["Te", "2e", 0.94, 0.25, 0.7325]], "relaxed_in": "r²SCAN+rVV10", "starting_structure": "a guess, made by putting other elements into a known structure and scaling its cell"}, "values": {"band_gap_eV": 0.0}, "ground_state": {"method": "r²SCAN+rVV10", "program": "dft", "energy_above_hull_meV_per_atom": 119, "band_gap_eV": 0.0, "band_gap_with_spin_orbit_eV": 0.0, "magnetic_order": "antiferromagnetic"}, "notes_on_the_results": {"notes": ["The remaining notes are on the crystal's structure and ground state.", "The crystal's relaxation moved far from the starting structure.", "Another structure of this formula, one built by analogy with a form of CrTe₃, in space group P2_1/c, lies 62 meV per atom below the crystal.", "In its magnetic order, a distortion strains the crystal by up to 0.4% and shifts atoms by up to 0.03 Å, which is averaged out in the structure that is given."]}, "run_times": {"this_property": ["HSE06 single point with band energies, 2 runs (48 atoms, 4 k-points, bands at 3 k-points, spin-polarised): 3.1 to 3.4 min each on 32 vCPUs (Intel Xeon).", "PBEsol+U single point, 8 runs (48 atoms, 4 k-points, spin-polarised): 16 to 52 s each on 16 vCPUs (Intel Xeon), summing to 3.8 min.", "PBEsol+U search for the lowest filling of the orbitals (48 atoms, 4 k-points, spin-polarised, light settings): 11 min on 16 vCPUs (Intel Xeon).", "Together these used 7.5 vCPU-hours."]}}